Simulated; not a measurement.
{"formula": "C18H20Cd2N10O12", "space_group": "P-1", "property": "electric field gradients and quadrupole couplings", "method": {"name": "r²SCAN+rVV10", "program": "dft", "known_error": "In our tests on 74 crystals, 83 quadrupole couplings of various elements lay typically 10% from the measured ones, and within 25% four times in five, though small ones can be far off."}, "notes": ["The gradients are for atoms at rest. Vzz is the tensor's principal value of largest size. A coupling is the size of eQVzz/h, for the isotope's tabulated quadrupole moment Q (Stone, IAEA, INDC(NDS)-0833, 2021). A site's number counts its element's sites in the structure's order.", "Our tests had no ²H, and no ¹⁴N in a molecule. Where water or a CH₃, NH₃ or NH₄ group turns, a measured coupling is an average, and can be far smaller.", "The remaining notes are on the crystal's structure and ground state.", "The gap in r²SCAN+rVV10 is typically 20 to 30% too narrow, by our tests."], "caution": "Some of these results are doubtful; see the notes after them.", "structure": {"cell": {"a": 6.894, "b": 8.37, "c": 10.629, "alpha": 81.96, "beta": 86.19, "gamma": 73.56}, "sites": [["Cd", "1a", 0, 0, 0], ["Cd", "1b", 0, 0, 0.5], ["C", "2i", 0.0849, 0.3119, 0.1332], ["C", "2i", 0.1994, 0.3122, 0.4489], ["C", "2i", 0.2807, 0.9155, 0.7603], ["C", "2i", 0.2915, 0.2417, 0.9806], ["C", "2i", 0.3445, 0.3933, 0.402], ["C", "2i", 0.3837, 0.0749, 0.3635], ["C", "2i", 0.4078, 0.8926, 0.3501], ["C", "2i", 0.4255, 0.4935, 0.9523], ["C", "2i", 0.472, 0.8425, 0.6844], ["O", "2i", 0.117, 0.959, 0.7031], ["O", "2i", 0.1566, 0.7709, 0.1506], ["O", "2i", 0.2034, 0.5057, 0.6695], ["O", "2i", 0.2693, 0.8279, 0.3971], ["O", "2i", 0.2975, 0.9099, 0.8777], ["O", "2i", 0.4339, 0.1797, 0.7054], ["N", "2i", 0.1548, 0.1894, 0.057], ["N", "2i", 0.1701, 0.4358, 0.108], ["N", "2i", 0.2212, 0.1554, 0.4288], ["N", "2i", 0.3013, 0.3885, 0.0102], ["N", "2i", 0.4938, 0.6842, 0.6635], ["H", "2i", 0.0285, 0.688, 0.7921], ["H", "2i", 0.0678, 0.3721, 0.5035], ["H", "2i", 0.1534, 0.7931, 0.2381], ["H", "2i", 0.1359, 0.6598, 0.1513], ["H", "2i", 0.2892, 0.3902, 0.6843], ["H", "2i", 0.298, 0.5735, 0.6699], ["H", "2i", 0.331, 0.5213, 0.4186], ["H", "2i", 0.3282, 0.618, 0.9203], ["H", "2i", 0.3794, 0.1794, 0.9045], ["H", "2i", 0.495, 0.5641, 0.129]], "relaxed_in": "r²SCAN+rVV10", "starting_structure": "a measured one from the Crystallography Open Database"}, "values": {"sites": {"Cd1": {"Vzz_1e21_V_per_m2": -7.89, "asymmetry": 0.52}, "Cd2": {"Vzz_1e21_V_per_m2": -11.0, "asymmetry": 0.74}, "C1": {"Vzz_1e21_V_per_m2": -2.61, "asymmetry": 0.53}, "C2": {"Vzz_1e21_V_per_m2": 3.32, "asymmetry": 0.76}, "C3": {"Vzz_1e21_V_per_m2": 3.57, "asymmetry": 0.11}, "C4": {"Vzz_1e21_V_per_m2": -2.78, "asymmetry": 0.42}, "C5": {"Vzz_1e21_V_per_m2": 3.49, "asymmetry": 0.63}, "C6": {"Vzz_1e21_V_per_m2": 2.31, "asymmetry": 0.81}, "C7": {"Vzz_1e21_V_per_m2": 3.37, "asymmetry": 0.2}, "C8": {"Vzz_1e21_V_per_m2": 3.58, "asymmetry": 0.44}, "C9": {"Vzz_1e21_V_per_m2": 2.95, "asymmetry": 0.54}, "O1": {"Vzz_1e21_V_per_m2": -11.5, "asymmetry": 0.72, "isotope": "17O", "quadrupole_coupling_size_MHz": 7.13, "highest_NQR_line_MHz": 1.97}, "O2": {"Vzz_1e21_V_per_m2": -14.5, "asymmetry": 0.71, "isotope": "17O", "quadrupole_coupling_size_MHz": 9.0, "highest_NQR_line_MHz": 2.5}, "O3": {"Vzz_1e21_V_per_m2": -13.3, "asymmetry": 0.83, "isotope": "17O", "quadrupole_coupling_size_MHz": 8.22, "highest_NQR_line_MHz": 2.23}, "O4": {"Vzz_1e21_V_per_m2": -11.2, "asymmetry": 0.78, "isotope": "17O", "quadrupole_coupling_size_MHz": 6.94, "highest_NQR_line_MHz": 1.9}, "O5": {"Vzz_1e21_V_per_m2": -10.8, "asymmetry": 0.74, "isotope": "17O", "quadrupole_coupling_size_MHz": 6.67, "highest_NQR_line_MHz": 1.84}, "O6": {"Vzz_1e21_V_per_m2": -13.7, "asymmetry": 0.33, "isotope": "17O", "quadrupole_coupling_size_MHz": 8.45, "highest_NQR_line_MHz": 2.48}, "N1": {"Vzz_1e21_V_per_m2": -5.52, "asymmetry": 0.38, "Vzz_axis": "at 52° to its shortest bond (to C)", "isotope": "14N", "quadrupole_coupling_size_MHz": 2.73, "highest_NQR_line_MHz": 2.3}, "N2": {"Vzz_1e21_V_per_m2": -8.13, "asymmetry": 0.95, "Vzz_axis": "at 32° to its shortest bond (to C)", "isotope": "14N", "quadrupole_coupling_size_MHz": 4.02, "highest_NQR_line_MHz": 3.97}, "N3": {"Vzz_1e21_V_per_m2": -7.91, "asymmetry": 0.39, "Vzz_axis": "at 58° to its shortest bond (to C)", "isotope": "14N", "quadrupole_coupling_size_MHz": 3.91, "highest_NQR_line_MHz": 3.31}, "N4": {"Vzz_1e21_V_per_m2": -6.03, "asymmetry": 0.67, "Vzz_axis": "at 89° to its shortest bond (to C)", "isotope": "14N", "quadrupole_coupling_size_MHz": 2.98, "highest_NQR_line_MHz": 2.73}, "N5": {"Vzz_1e21_V_per_m2": -9.97, "asymmetry": 0.38, "Vzz_axis": "at 58° to its shortest bond (to C)", "isotope": "14N", "quadrupole_coupling_size_MHz": 4.93, "highest_NQR_line_MHz": 4.16}, "H1": {"Vzz_1e21_V_per_m2": 2.86, "asymmetry": 0.04, "isotope": "2H", "quadrupole_coupling_size_MHz": 0.198, "highest_NQR_line_MHz": 0.151}, "H2": {"Vzz_1e21_V_per_m2": 2.88, "asymmetry": 0.1, "isotope": "2H", "quadrupole_coupling_size_MHz": 0.199, "highest_NQR_line_MHz": 0.154}, "H3": {"Vzz_1e21_V_per_m2": 3.9, "asymmetry": 0.13, "isotope": "2H", "quadrupole_coupling_size_MHz": 0.27, "highest_NQR_line_MHz": 0.211}, "H4": {"Vzz_1e21_V_per_m2": 3.48, "asymmetry": 0.13, "isotope": "2H", "quadrupole_coupling_size_MHz": 0.24, "highest_NQR_line_MHz": 0.188}, "H5": {"Vzz_1e21_V_per_m2": 3.54, "asymmetry": 0.12, "isotope": "2H", "quadrupole_coupling_size_MHz": 0.245, "highest_NQR_line_MHz": 0.191}, "H6": {"Vzz_1e21_V_per_m2": 3.5, "asymmetry": 0.13, "isotope": "2H", "quadrupole_coupling_size_MHz": 0.242, "highest_NQR_line_MHz": 0.189}, "H7": {"Vzz_1e21_V_per_m2": 2.64, "asymmetry": 0.07, "isotope": "2H", "quadrupole_coupling_size_MHz": 0.183, "highest_NQR_line_MHz": 0.14}, "H8": {"Vzz_1e21_V_per_m2": 2.67, "asymmetry": 0.07, "isotope": "2H", "quadrupole_coupling_size_MHz": 0.185, "highest_NQR_line_MHz": 0.141}, "H9": {"Vzz_1e21_V_per_m2": 2.7, "asymmetry": 0.08, "isotope": "2H", "quadrupole_coupling_size_MHz": 0.187, "highest_NQR_line_MHz": 0.144}, "H10": {"Vzz_1e21_V_per_m2": 2.67, "asymmetry": 0.09, "isotope": "2H", "quadrupole_coupling_size_MHz": 0.184, "highest_NQR_line_MHz": 0.142}}}, "ground_state": {"method": "r²SCAN+rVV10", "program": "dft", "energy_above_hull_meV_per_atom": 197, "magnetic_order": "none"}, "notes_on_the_results": {"notes": ["By Löwdin's projections, N2's p orbital along the axis of Vzz holds 1.52 electrons, and the two across it 1.14 each on average; N3's p orbital along the axis of Vzz holds 1.60 electrons, and the two across it 1.17 each on average; N5's p orbital along the axis of Vzz holds 1.59 electrons, and the two across it 1.13 each on average. These counts move charge from anions to cations, so they compare only between sites with like neighbours, and to about 0.03 electron. In our tests such counts followed large changes of a gradient, but not always those of about 10%.", "Where the asymmetry is near 1, Vzz's sign and axis say little.", "The remaining notes are on the crystal's structure and ground state.", "Its volume ends 5% smaller than in the measured structure from which it began."]}, "run_times": {"this_property": ["r²SCAN+rVV10 single point with electric field gradients (62 atoms, 72 k-points): 28 s on 16 vCPUs (AMD EPYC).", "r²SCAN+rVV10 single point (62 atoms, 72 k-points): 47 s on 16 vCPUs (AMD EPYC).", "Together these used 20 vCPU-minutes."]}}